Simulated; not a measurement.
{"formula": "LuRh2", "space_group": "Fd-3m", "property": "surface energy and work function", "of": {"face": "(1 0 0)", "termination": "half a plane of Lu, with 2 Rh at 0.93 Å beneath it as cut"}, "method": {"name": "r²SCAN on a slab", "program": "dft", "known_error": "In our r²SCAN tests, work functions were 0.2 eV too low on average and up to 0.7 (37 faces of 16 crystals), and five elements' mean surface energies within 21% of measurement; compounds' are untested."}, "notes": ["The surface stress is rough: in our test on one face of a metal, it went from 0.8 to 1.9 N/m with the mesh and the thickness.", "The cut leaves half of one plane on each side, and a face that ends in a whole plane can have very different values.", "The cut breaks 36.4 Lu–Rh (3.07 Å), 14.5 Rh–Rh (2.62 Å) and 7.3 Lu–Lu (3.21 Å) bonds per nm², for the two new faces together.", "The slab is bare and stoichiometric. A learned potential (PET-OMat) chose its cut and starting positions, from which r²SCAN relaxed it. A reconstruction may have been missed, and no other thickness was tried."], "values": {"surface_energy_J_per_m2": 1.97, "work_function_eV": 3.8, "tensile_surface_stress_averaged_over_directions_N_per_m": 1.5, "outer_atoms_move_out_from_slab_middle_A": {"Lu": -0.28}}, "structure": {"origin_choice": 2, "cell": {"a": 7.415}, "sites": [["Lu", "8a", 0.125, 0.125, 0.125], ["Rh", "16d", 0.5, 0.5, 0.5]], "relaxed_in": "r²SCAN", "starting_structure": "a measured one from the Crystallography Open Database", "slab": {"atoms": 48, "thickness_A": 14.8, "surface_cell": {"a": 7.42, "b": 7.42, "gamma": 90.0}}}, "ground_state": {"method": "r²SCAN", "program": "dft", "energy_above_hull_meV_per_atom": 0, "magnetic_order": "none"}, "notes_on_the_results": {"notes": ["Another cut of this face gives 2.12 J/m², as the mean of its two sides.", "Another cut of this face gives 2.09 J/m²."]}, "run_times": {"this_property": ["The learned potential PET-OMat, first guess at the structure, which DFT may not use (6 atoms): 8 s on 4 vCPUs (AMD EPYC).", "The learned potential PET-OMat, screening and relaxations of candidate slabs, 3 runs (at most 112 atoms): from 37 s (1 face) to 2.6 min (7 faces) on 16 vCPUs, summing to 4.2 min.", "r²SCAN relaxation in a fixed cell, 8 runs (cell with vacuum): from 21 s (24 atoms, 49 k-points, 4 steps) to 3.0 min (60 atoms, 21 k-points, 6 steps) on 16 vCPUs, summing to 11 min.", "r²SCAN single point, 12 runs: from 27 s (12 atoms, 1,152 k-points) to 2.6 min (48 atoms, 66 k-points, cell with vacuum) on 16 vCPUs, summing to 17 min.", "r²SCAN single point, 3 runs (6 atoms): from 64 s (1,936 k-points) to 1.8 min (1,914 k-points) on 4 vCPUs (Intel Xeon), summing to 4.1 min.", "Together these used 8.8 vCPU-hours.", "These runs were for 8 cuts of its faces together."]}}